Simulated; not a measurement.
{"material": "bilayer AlSiTe₃", "family": "van der Waals bilayers", "design": {"layer": "AlSiTe3"}, "joint": "bilayer AlSiTe₃", "method": "Two layers in vacuum, at 0 K, with their atoms and lattice relaxed in r²SCAN+rVV10 (PAW, 500 eV, and 700 eV for the lattice). They are also pressed up to 1.2 Å closer and relaxed again, and the lower minimum is kept. Stiffnesses are those between the layers' centres of mass, with each plane of atoms free to move as a whole, and that for shear is the mean of two directions. The parted layers keep the joint's lattice. Where a crystal has two unlike gaps that alternate, only one is calculated. Band gaps are found on a k-mesh, where any spin–orbit shift is r²SCAN's, and any shift to HSE06 is interpolated from a mesh that may be coarser. Energies and forces have no spin–orbit coupling or dipole correction. No other stacking, magnetic order or charge-density wave is sought.", "check_against_measurements": {"summary": "Against the shear modes of few-layer graphene, hBN and 18 stacks of chalcogenides, measured by Raman scattering or pump and probe, the mean shear stiffness was 38% off in a change between two of them, and it met the check's bar only without Bi₂Te₃ (Zhao et al., 2014), which had been set aside beforehand. It was too low in every case, and by 26 to 62% in the tellurides, among them MnBi₂Te₄ (Bartram et al., 2022), the only magnet or ternary, and one crystal's softer direction was threefold off (Froehlicher et al., 2017). Against breathing modes the normal stiffness was too low in 17 of 20 crystals, and most of its error is from Bi₂Te₃ and MnBi₂Te₄, whose measurements others contradict. The gap was 0.15 Å wider on average than 26 bulk crystals' (Crystallography Open Database), or 0.08 Å without the four whose outermost atoms are pnictogens. The work of separation missed its bar, and at 0.19 J/m² off in a change did no better than predicting none.", "properties": {"shear stiffness": {"bar": "met", "least_change_taken_as_resolved": "40%"}, "normal stiffness": {"bar": "missed, with an error in a change of 76% on all 20 crystals, against a bar of 28%, and 104% for predicting no change", "least_change_taken_as_resolved": "80%"}, "gap between the layers": {"bar": "missed, with an error in a change of 0.33 Å, against a bar of 0.15, and 0.64 for predicting no change", "least_change_taken_as_resolved": "0.35 Å"}}, "failed": {"work of separation": "an error in a change of 0.19 J/m², against a bar of 0.10 and 0.19 for predicting no change"}}, "start": "The layers began as they lie in a library's structure of the crystal, which a learned potential had relaxed. The library doesn't list that structure as measured. Their gap began at 3.93 Å. Once relaxed, they were pressed 1.2 Å closer and relaxed again, which led to the same energy, within 0.002 J/m².", "spins": "The calculation has no spin polarisation.", "k_mesh": [9, 9], "values": {"normal_stiffness_GPa_per_nm": 40.0, "breathing_mode_per_cm": 25.1, "breathing_mode_share_of_rigid_motion": 1.0, "shear_stiffness_GPa_per_nm": 10.4, "shear_modes_per_cm": [12.8, 12.8], "gap_between_outermost_nuclei_angstrom": 3.625, "nearest_atoms": "Te–Te", "nearest_distance_angstrom": 4.14, "work_of_separation_J_per_m2": 0.25, "rigid_pull_angstrom_and_J_per_m2": [[-0.3605, 0.0369], [-0.1805, 0.0079], [-0.0005, 0.0], [0.1795, 0.0056], [0.3595, 0.0194], [0.5395, 0.0373], [0.7195, 0.0569], [0.8995, 0.0766], [1.0795, 0.0953]], "one_layer_as_it_lies_in_the_joint": {"method": "HSE06 plus r²SCAN's spin–orbit shift", "band_gap_eV": 1.79}, "bilayer": {"method": "HSE06 plus r²SCAN's spin–orbit shift", "band_gap_eV": 1.69}}, "structure_before_relaxing": {"lattice_angstrom": [[6.9398, 0.0, 0.0], [-3.4699, 6.0101, 0.0], [0.0, 0.0, 25.92]], "symbols": ["Al", "Te", "Te", "Te", "Te", "Te", "Te", "Si", "Al", "Si", "Al", "Te", "Te", "Te", "Te", "Te", "Te", "Si", "Al", "Si"], "positions_angstrom": [[3.47, 2.003, 9.224], [2.241, 3.881, 7.45], [2.458, 0.0, 7.45], [-1.229, 2.129, 7.45], [1.229, 2.129, 10.997], [-2.241, 3.881, 10.997], [4.481, 0.0, 10.997], [0.0, 0.0, 8.077], [0.0, 4.007, 9.224], [0.0, 0.0, 10.37], [3.47, 2.003, 16.696], [2.241, 3.881, 14.923], [2.458, 0.0, 14.923], [-1.229, 2.129, 14.923], [1.229, 2.129, 18.47], [-2.241, 3.881, 18.47], [4.481, 0.0, 18.47], [0.0, 0.0, 15.55], [0.0, 4.007, 16.696], [0.0, 0.0, 17.843]], "layer": [0, 0, 0, 0, 0, 0, 0, 0, 0, 0, 1, 1, 1, 1, 1, 1, 1, 1, 1, 1]}, "structure": {"lattice_angstrom": [[6.8599, 0.0, 0.0], [-3.43, 5.9409, 0.0], [0.0, 0.0, 25.92]], "symbols": ["Al", "Te", "Te", "Te", "Te", "Te", "Te", "Si", "Al", "Si", "Al", "Te", "Te", "Te", "Te", "Te", "Te", "Si", "Al", "Si"], "positions_angstrom": [[3.43, 1.98, 9.377], [2.213, 3.834, 7.611], [2.433, 0.0, 7.611], [-1.217, 2.107, 7.611], [1.215, 2.104, 11.148], [-2.215, 3.836, 11.148], [4.43, 0.0, 11.148], [0.0, 0.0, 8.237], [0.0, 3.961, 9.377], [0.0, 0.0, 10.518], [3.43, 1.98, 16.543], [2.215, 3.836, 14.773], [2.43, 0.0, 14.773], [-1.215, 2.104, 14.773], [1.217, 2.107, 18.31], [-2.213, 3.834, 18.31], [4.427, 0.0, 18.31], [0.0, 0.0, 15.402], [0.0, 3.961, 16.543], [0.0, 0.0, 17.684]], "layer": [0, 0, 0, 0, 0, 0, 0, 0, 0, 0, 1, 1, 1, 1, 1, 1, 1, 1, 1, 1]}, "run_times": ["r²SCAN+rVV10 relaxation of the lattice in the DFT code, 2 runs (20 atoms): 94 to 208 s each on 16 vCPUs (AMD EPYC, Intel Xeon).", "r²SCAN+rVV10 relaxation, 3 runs (10 to 20 atoms): 8 to 18 s each on 16 vCPUs (AMD EPYC).", "r²SCAN+rVV10 single points, 9 runs (20 atoms): 129 to 561 s each on 16 vCPUs (AMD EPYC, Intel Xeon).", "r²SCAN+rVV10 band edges, 4 runs (10 to 20 atoms): 6 to 18 s each on 16 vCPUs (AMD EPYC, Intel Xeon).", "r²SCAN spin–orbit band edges (10 atoms): 41 s on 16 vCPUs (AMD EPYC).", "HSE06 band edges, 2 runs (10 to 20 atoms): 47 to 121 s each on 16 vCPUs (Intel Xeon).", "r²SCAN spin–orbit band edges (20 atoms): 109 s on 60 vCPUs (AMD EPYC)."]}